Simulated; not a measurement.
{"formula": "HfCl2F2", "space_group": "P2/c", "property": "refractive index and optical absorption", "method": {"name": "r²SCAN+rVV10 by independent particles, moved to HSE06's gap, without excitons, local fields, phonons or spin–orbit coupling", "program": "dft", "known_error": "In our tests on 54 crystals with direct gaps over 1.2 eV, it missed the refractive index measured below the gap by 3% on average, while Abbe numbers were about a quarter too high, and absorption near the edge was often only half the measured."}, "notes": ["Local fields would lower the index and the absorption most for light polarised perpendicular to its chains.", "The onsets rest on HSE06's gap, which is too narrow in such halides, and leave out excitons, which lower a real edge and so take back part of that error. In our tests on five, that gap lay from 1.5 eV under the measured edge of absorption to 0.3 above it.", "The remaining notes are on the crystal's structure and ground state.", "The gap of a halide in r²SCAN+rVV10 is typically 25 to 35% too narrow, by our tests."], "structure": {"cell": {"a": 5.582, "b": 7.813, "c": 5.173, "beta": 97.79}, "sites": [["Hf", "2e", 0, 0.1458, 0.25], ["Cl", "4g", 0.2745, 0.3323, 0.4726], ["F", "4g", 0.1848, 0.0717, 0.9579]], "relaxed_in": "r²SCAN+rVV10", "starting_structure": "a calculated one, made by putting other elements into a structure from the Materials Project or the Crystallography Open Database and relaxing it with the learned potential PET-OMat"}, "values": {"refractive_index_at_long_wavelengths": 1.68, "electronic_permittivity": 2.82, "refractive_index_at_589_nm": 1.7, "refractive_index_at_589_nm_by_polarisation": {"at 34° from c": 1.59, "along b": 1.71, "at 42° from a": 1.8}, "birefringence_at_long_wavelengths": 0.19, "birefringence_at_589_nm": 0.21, "abbe_number": 39, "onset_of_direct_absorption_at_1_per_μm_eV": 5.99, "onset_above_band_gap_eV": 0.0, "onset_of_direct_absorption_at_10_per_μm_eV": 6.16, "direct_absorption_at_589_nm_per_μm": 0, "efficiency_of_an_ideal_solar_cell_0.5_μm_thick_by_direct_absorption_percent": 0.0}, "ground_state": {"method": "r²SCAN+rVV10", "program": "dft", "energy_above_hull_meV_per_atom": 92, "magnetic_order": "none"}, "notes_on_the_results": {"notes": ["Every transition is moved up by 0.95 eV, which makes the least direct gap 5.99 eV, as in HSE06. That is also its band gap.", "The transition across r²SCAN+rVV10's least direct gap, at Γ, is allowed: its Kane energy 2|p|²/m is 1.57 eV, as a mean over polarisations.", "Some polarisation reaches 1 per μm at 5.99 eV, and at 6.41 eV all of them do, a spread of 0.42 eV. The first polarisation lies at 45° from a and the last at 30° from c, 83° apart.", "Up to 13 eV, the mean ε₂, smoothed by 0.1 eV, has 6 peaks, of which the lowest in energy and the most prominent are 3.5 at 7.1 eV, 3.5 at 9.8 eV, 3.4 at 10.5 eV and 3.2 at 11.8 eV."]}, "run_times": {"this_property": ["HSE06 single point with band energies (10 atoms, 24 k-points, bands at 5 k-points): 16 s on 16 vCPUs (Intel Xeon).", "r²SCAN+rVV10 single point with independent-particle optics (10 atoms, 72 k-points, 36-point k-mesh for the optics, 107 bands, k·p interpolation between the k-points): 70 s on 4 vCPUs (Intel Xeon).", "r²SCAN+rVV10 single point with independent-particle optics (10 atoms, 72 k-points, 1 k-point for the optics, 35 empty bands): 33 s on 4 vCPUs (Intel Xeon).", "Together these used 11 vCPU-minutes."]}}